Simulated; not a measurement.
{"formula": "Eu2GeSe4", "space_group": "P2_1/m", "property": "Mössbauer parameters", "of": {"nucleus": "151Eu"}, "method": {"name": "r²SCAN+rVV10", "program": "dft", "known_error": "In our tests its isomer shifts missed 26 measured ones by 1.3 mm/s on average, of a range of 14."}, "notes": ["The parameters are for atoms at rest. Velocities are for the γ ray of 21.54 keV. The coupling is eQVzz, for the ground level's tabulated quadrupole moment Q of +903 mb (Stone, IAEA, INDC(NDS)-0833, 2021). A site's number counts its element's sites in the structure's order.", "The isomer shift is against EuF₃, from the density at the nucleus by a straight line that is fitted to the measured shifts of 26 sites. It spreads the shifts of Eu(II) about half as widely again as they are measured. For Eu(III) it has held only in oxides and a fluoride. Beside Cl and Br, r²SCAN left that ion partly divalent, and its shift 4 mm/s too low. We haven't compared this nucleus's calculated couplings with measured ones.", "Spin–orbit coupling is left out, which can move the gradients at and beside Eu. In our tests it moved some heavy elements' by next to nothing, and Bi's in Bi₂Se₃ by over half.", "The gradients are those of the magnetic state, whose order, uneven filling of the orbitals or slight distortion can give a site a gradient or an asymmetry that the structure's symmetry forbids.", "The remaining notes are on the crystal's structure and ground state.", "A real form can lie above another if it is made at high pressure or temperature. DFT can also misrank two forms, as r²SCAN puts rutile above anatase, and hcp Co above bcc.", "r²SCAN can make the volume of a compound of divalent Eu 5% too small.", "r²SCAN puts europium's filled 4f states too high, so the real gap may be much wider than r²SCAN's.", "r²SCAN+rVV10 can choose the wrong magnetic order, or give one to a crystal that really has none."], "caution": "The crystal's structure or ground state is in some doubt; see the notes after the results.", "values": {"sites": {"Eu1": {"isomer_shift_mm_per_s": -12.4, "quadrupole_coupling_mm_per_s": -10.67, "Vzz_1e21_V_per_m2": -8.49, "asymmetry": 0.71, "Vzz_axis": "at 35° to its shortest bond (to Se)"}, "Eu2": {"isomer_shift_mm_per_s": -13.1, "quadrupole_coupling_mm_per_s": -7.84, "Vzz_1e21_V_per_m2": -6.24, "asymmetry": 0.29, "Vzz_axis": "at 37° to its shortest bond (to Se)"}}, "mean_isomer_shift_mm_per_s": -12.8}, "structure": {"cell": {"a": 6.919, "b": 6.901, "c": 8.288, "beta": 107.63}, "sites": [["Eu", "2e", 0.2335, 0.25, 0.0602], ["Eu", "2e", 0.2479, 0.25, 0.5605], ["Ge", "2e", 0.7678, 0.25, 0.1937], ["Se", "2e", 0.5845, 0.25, 0.3921], ["Se", "2e", 0.5859, 0.25, 0.9029], ["Se", "4f", -0.0001, 0.5088, 0.2538]], "relaxed_in": "r²SCAN+rVV10", "starting_structure": "a calculated one from the Materials Project"}, "ground_state": {"method": "r²SCAN+rVV10", "program": "dft", "energy_above_hull_meV_per_atom": 34, "magnetic_order": "ferromagnetic", "kind_of_order_is_decided_in_this_method": false}, "notes_on_the_results": {"notes": ["No hyperfine field is given, since in our tests at Eu and Gd its contact part was 3 to 8 times the whole measured field.", "The remaining notes are on the crystal's structure and ground state.", "Another structure of this formula, one built by analogy with a form of Sr₂GeSe₄, in space group Ama2, lies 21 meV per atom below the crystal.", "The magnetic order is undecided, since the lowest states are too close to rank with confidence."]}, "run_times": {"this_property": ["r²SCAN+rVV10 single point with electric field gradients (14 atoms, 96 k-points, spin-polarised): 55 s on 16 vCPUs (AMD EPYC)."]}}